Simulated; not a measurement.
{"formula": "BiGaTeCl4", "space_group": "I-4", "property": "core-level binding energy in X-ray photoemission", "of": {"line": "Cl 2p3/2"}, "method": {"name": "HSE06 without the valence electrons' spin–orbit coupling, with a core electron taken out of one atom in a supercell of 28 atoms, and the valence electrons relaxed (ΔSCF)", "program": "dft", "known_error": "In our tests without moments, this calculation in HSE06 missed 25 measured lines of B to Ti by 0.45 eV on average, mostly on the low side."}, "notes": ["The hole leaves the supercell charged. The DFT code adds 0.52 eV for its periodic images, with the electrons' permittivity of 4.1 to 4.2 that it gives in r²SCAN.", "Counted from the valence band's top, an energy tells as much of that top as of the atom's charge, and a spectrum that is counted from the Fermi level would lie higher.", "The sites of Cl are numbered as the structure lists them, and a value without a site is the mean over its atoms.", "The energies are the calculation's own, with no measured line to set their scale. In the supercell, the DFT code's search for a lower state of the electrons was off. Satellites, vibrations and surfaces are left out.", "The remaining notes are on the crystal's structure and ground state.", "Without spin–orbit coupling, the gap in r²SCAN+rVV10 of a compound of Pb, Bi or Po can be far wider than the real one, as it is in PbTe and Bi₂Te₃.", "With spin–orbit coupling a gap in r²SCAN+rVV10 is usually too narrow, so it needn't be nearer the real one than the gap without."], "caution": "The crystal's structure or ground state is in some doubt; see the notes after the results.", "structure": {"cell": {"a": 12.229, "c": 11.464}, "sites": [["Bi", "8g", 0.0579, 0.165, 0.1243], ["Ga", "8g", 0.0722, 0.3007, 0.4581], ["Te", "8g", 0.0553, 0.1582, 0.8611], ["Cl", "8g", 0.0483, 0.1348, 0.3869], ["Cl", "8g", 0.0805, 0.6307, 0.5168], ["Cl", "8g", 0.1111, 0.6488, 0.1877], ["Cl", "8g", 0.1862, 0.2949, 0.6054]], "relaxed_in": "r²SCAN+rVV10", "starting_structure": "a guess, made by putting other elements into another crystal's structure, and relaxing or resizing it with learned potentials"}, "values": {"binding_energy_from_the_valence_band_top_eV": 196.94, "binding_energy_from_the_valence_band_top_by_site_eV": {"Cl1": 196.94, "Cl2": 196.85, "Cl3": 196.98, "Cl4": 196.98}, "counted_from": "the valence band's top"}, "ground_state": {"method": "r²SCAN+rVV10", "program": "dft", "energy_above_hull_meV_per_atom": 0, "magnetic_order": "none"}, "notes_on_the_results": {"notes": ["The same calculation in plain r²SCAN gives a mean of 199.50 eV. Part of that difference is the core's own, and alike in all of the element's crystals.", "The remaining notes are on the crystal's structure and ground state.", "The ground state's band edges weren't searched for again with spin–orbit coupling, so its gap with that may be too wide."]}, "run_times": {"this_property": ["HSE06 single point (28 atoms, 4 k-points): 49 s on 16 vCPUs (Intel Xeon).", "r²SCAN DFPT permittivity and Born charges with their ground state (28 atoms, 3×3×3 k-mesh, further k-points of its own for the field's response): 85 s on 16 vCPUs (Intel Xeon).", "pydefect, image-charge correction: 2 s on 4 vCPUs (AMD EPYC).", "HSE06 ΔSCF core-level binding energy from a ground state and a spin-polarised core-hole run, 4 runs (28 atoms, 4 k-points): 8.1 to 14 min each on 16 vCPUs (Intel Xeon), summing to 45 min.", "r²SCAN+rVV10 single point (28 atoms, 4 k-points): 24 s on 4 vCPUs (Intel Xeon).", "r²SCAN single point (28 atoms, 4 k-points): 12 s on 4 vCPUs (Intel Xeon).", "r²SCAN ΔSCF core-level binding energy from a ground state and a spin-polarised core-hole run, 4 runs (28 atoms, 4 k-points): 38 to 53 s each on 16 vCPUs (Intel Xeon), summing to 3.2 min.", "Together these used 13 vCPU-hours."]}}